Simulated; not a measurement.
{"formula": "CaBi2TcO6", "space_group": "P2_1/c", "property": "magnetic ground state among collinear orders", "method": {"name": "r²SCAN", "program": "dft", "known_error": "On insulators without a U in our tests, it told rightly whether a magnet has a net moment or is an antiferromagnet in 124 of 135, missed measured ordered moments by 0.4 μB on average, and gave an order to 9 of 22 that really have none. Its competing phases and elements may have used any of our builds. Put on one zero, their energies agreed within 0.13 meV per atom in nine of ten, but about one magnetic run in fifty ended in another state."}, "notes": ["The moments are spins alone, and a site's is that within a sphere whose radius is about 0.4 of its atom's shortest bond. That holds only a third to three quarters of a 4d or 5d ion's spin.", "A label such as O1 counts that element's sites, in the structure's order.", "The values with spin–orbit coupling rest on a further run, with no atom moved and the spins started along c. All the others leave it out.", "With spin–orbit coupling a gap in r²SCAN is usually too narrow, so it needn't be nearer the real one than the gap without."], "caution": "Some of these results are doubtful; see the notes after them.", "structure": {"cell": {"a": 5.561, "b": 6.068, "c": 9.755, "beta": 123.87}, "sites": [["Ca", "2a", 0, 0, 0], ["Bi", "4e", 0.2299, 0.0412, 0.7418], ["Tc", "2d", 0.5, 0, 0.5], ["O", "4e", 0.1403, 0.1616, 0.4538], ["O", "4e", 0.2766, 0.7113, 0.4298], ["O", "4e", 0.4023, 0.0544, 0.2689]], "relaxed_in": "r²SCAN", "starting_structure": "a calculated one from the Alexandria database"}, "values": {"magnetic_order": "antiferromagnetic", "kind_of_order_is_decided_in_this_method": true, "net_moment_μB_per_formula_unit": 0.0, "site_moments_μB": {"Tc": [1.72, -1.72], "O1": [0.05, -0.05], "O2": [0.06, -0.06], "O3": [0.04, -0.04]}, "with_spin_orbit": {"sizes_of_spin_moments_μB": {"Tc": 1.71}}, "without_it_on_the_same_k_points": {"sizes_of_spin_moments_μB": {"Tc": 1.72}}, "list_of_orders": [{"order": "the ground state's order (spins opposed in none of the Tc–Tc pairs at 5.56 Å, all at 5.74 Å and none at 6.07 Å)", "energy_meV_per_magnetic_atom": -9.3}, {"order": "spins opposed in none of the Tc–Tc pairs at 5.56 Å, half at 5.74 Å and all at 6.07 Å", "energy_meV_per_magnetic_atom": -7.8}, {"order": "spins opposed in none of the Tc–Tc pairs at 5.56 Å, half at 5.74 Å and none at 6.07 Å", "energy_meV_per_magnetic_atom": -5.3}, {"order": "spins opposed in all of the Tc–Tc pairs at 5.56 Å, none at 5.74 Å and none at 6.07 Å", "energy_meV_per_magnetic_atom": -3.5}, {"order": "parallel spins", "energy_meV_per_magnetic_atom": 0}]}, "ground_state": {"method": "r²SCAN", "program": "dft", "energy_above_hull_meV_per_atom": 49}, "notes_on_the_results": {"notes": ["By their coarse meshes of k-points, the list's energies can be several meV off.", "Spins are parallel out to 5.56 Å, and opposed in all of the Tc–Tc pairs at 5.74 Å and in all at 5.80 Å. The spins form alternating (001) layers, 4.0 Å apart.", "This is the lowest state found from nine collinear starts. The list's distances and energies, per Tc, are from rougher runs with fewer k-points, on the structure relaxed from parallel spins. With the full k-points, and relaxed only where that promised a gain, this state lies 9.5 meV per Tc below parallel spins. Relaxing this order promised next to no gain, so its structure is the one to which the parallel start relaxed. The list leaves out further states, from −3.4 up.", "Without a U, the gap in r²SCAN of a compound with moments on an open d shell can be several times too narrow."]}}